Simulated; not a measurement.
{"formula": "EuAcMg2", "space_group": "P4/mmm", "property": "orbital make-up of the electronic states", "method": {"name": "r²SCAN, with Löwdin's projections of the states", "program": "our DFT code", "known_error": "In our tests on 61 crystals, our DFT code and VASP agreed within 0.05 eV on a centre and 1 point on a share nine times in ten, but another choice of orbitals often changes a share by 10 to 60% of itself, and typically moves a centre by 0.1 eV, or by 0.3 for an early metal's d and 0.7 for a metal's p."}, "notes": ["Our DFT code projects the states on free atoms' orbitals, made orthogonal by Löwdin's method, and our own script averages over energy, so counts and shares are approximate.", "A shell's centre is the mean energy of the middle 80% of its filled states, over all its element's atoms, and its marks are the means around their 10% and 90% points. Its count includes its share of the bonds, so a formally empty shell has one too.", "Energies are from the Fermi level, and states are counted down to −12 eV, or −17 for Eu 5d and Ac 6d. A shell may have gaps between its marks, so its centre is a mean and needn't be a level. Weight in a distant band can pull a mark far out, and the centre too.", "Densities of states are of both spins, and are converged to about 5%, except beside narrow peaks and in dips. Those at the Fermi level are averaged over about 0.1 eV, so beside a steep edge they take in its tail.", "The rest of the states lies in shells that aren't named, such as most elements' outer s, or in no orbital, as between the atoms. Most metals' empty p shells aren't projected on, so their neighbours' counts and shares take in part of that weight.", "The d shells of Eu and Ac are wide enough to take in part of the neighbours' states, so their weight in the filled states and at the Fermi level can be too high.", "The f shell of Ac is empty in the free atom, so its count is mixed in from other states, and its weight in the filled states and at the Fermi level depends much on the projection.", "These states are calculated without spin–orbit coupling, which would split Eu 4f.", "The remaining notes are on the crystal's structure and ground state.", "r²SCAN puts Eu's filled 4f levels too high, which narrows the gap of a compound of divalent Eu or closes it, and its volume can be 5% too small.", "r²SCAN can choose the wrong magnetic order in a metal."], "values": {"filled_shells": {"Eu 5d": {"electrons_per_atom": 1.9, "centre_eV": -1.37, "lower_mark_eV": -3.0, "upper_mark_eV": -0.3}, "Eu 4f": {"electrons_per_atom": 6.9, "centre_eV": -0.53, "lower_mark_eV": -0.6, "upper_mark_eV": -0.4}, "Ac 6d": {"electrons_per_atom": 2.9, "centre_eV": -1.34, "lower_mark_eV": -2.9, "upper_mark_eV": -0.3}, "Ac 5f": {"electrons_per_atom": 0.3, "centre_eV": -0.98, "lower_mark_eV": -2.7, "upper_mark_eV": -0.2}}, "states_at_the_fermi_level_per_eV_per_atom": 0.71, "mean_states_per_eV_per_atom_in_ranges_from_the_fermi_level": {"−1.5 to 0 eV": 1.89, "−0.3 to 0 eV": 0.71, "0 to 0.3 eV": 1.04, "0 to 1.5 eV": 0.86}, "shares_at_the_fermi_level_percent": {"Ac 6d": 44, "Eu 5d": 26, "Eu 4f": 8, "Ac 5f": 6, "the rest": 18}, "states_at_the_fermi_level_per_eV_per_atom_of_its_element": {"Eu 5d": 0.72, "Eu 4f": 0.22, "Ac 6d": 1.23, "Ac 5f": 0.16}}, "structure": {"cell": {"a": 5.765, "c": 4.118}, "sites": [["Eu", "1a", 0, 0, 0], ["Ac", "1c", 0.5, 0.5, 0], ["Mg", "2e", 0, 0.5, 0.5]], "relaxed_in": "r²SCAN", "starting_structure": "a calculated one from the Alexandria database"}, "ground_state": {"method": "r²SCAN", "program": "our DFT code", "energy_above_hull_meV_per_atom": 15, "magnetic_order": "antiferromagnetic"}, "notes_on_the_results": {"notes": ["Within 1.5 eV of the Fermi level the density of states, per eV and atom and averaged over about 0.1 eV, is highest (7.55) at −0.55 eV. It stays above half of that from −0.62 to −0.43 eV. Within 1.5 eV of the Fermi level it is lowest (0.36) at +0.80 eV."]}, "run_times": {"this_property": ["Our DFT code, r²SCAN single point with density of states (8 atoms, 6×6×6 k-mesh, 12×12×12 k-mesh for the density of states, spin-polarised): 92 s on 16 vCPUs (Intel Xeon)."]}}